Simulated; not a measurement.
{"film": "phosphosilicate glass with one P to eight Si", "guest": "Rh", "charge": "0", "method": "Plane-wave PAW DFT in our DFT code, at Γ, in fixed periodic cells with one added atom of the guest. Many starts were proposed by a learned potential, and r²SCAN found every structure here, with a cutoff of 330 eV, coarse grids and a held total spin. Energies are single points at those structures, with a free spin and the program's search for lower electronic states, in r²SCAN, r²SCAN+rVV10 and PBEsol at 570 eV, and in HSE06 and DD-PBE0 at 510 eV. (The cutoffs are smooth, and the program's warnings quote their upper ends, 10% higher.) Another method may prefer another site, spin or path than r²SCAN's. DD-PBE0 is PBE0 with 1/ε∞ of exact exchange, here 0.46. A full shell with a wide gap was tested for a magnetic state only in r²SCAN. There is no spin–orbit coupling, and no thermal or zero-point term. A cell's highest filled and lowest empty Kohn–Sham levels are given where they lie at the guest, shifted for its images, which can put them outside the gap.", "cells": "The film is modelled by 5 periodic cells, with no surface, which were chosen from 12 for a low energy and a wide gap. Each was built from chosen groups, with no dangling bond, by Wooten, Winer and Weaire's bond switching on our own rough springs, at a chosen 2.2 g/cm³, so its chemistry is assumed, and a deposited film has more defects. The learned potential PET-MAD-S 1.6 then relaxed each, with or without a brief anneal, and kept whichever of 50 or more local disturbances lowered it, and r²SCAN+rVV10 relaxed it to zero stress. This record uses 3 of them.", "check_against_measurements": "This film and charge haven't been checked. In the method's main check, which it missed, singly charged ions' barriers in SiO₂ and As₂Se₃ were about a quarter too low. Six looser comparisons were from 56% too low to 31% too high, and four disputed or doubtful measurements were missed by factors of 2 to 9.", "known_errors": "Cells' barriers scatter by a median 21% of their mean. A missed chain leaves a barrier too high, and a missed site too low. Searched twice as hard from another seed, 11 barriers under 2.8 eV moved by a mean of 7% (37% at worst). Higher ones are usually too high: 11 moved by a mean of 12% (39% at worst), mostly downwards. The RPA, at r²SCAN's structures, differed from 113 full shells' barriers by a mean of 4%, and VASP's r²SCAN from 14 barriers by 1%. In cells four times as large, 9 barriers at charge +1 moved by a mean of 1.4%, and 3 other saddles weren't found again. Real films have rarer and deeper traps, and other defects, than a few small cells do.", "film_alone": {"atoms_in_a_cell": {"Si": 32, "P": 4, "O": 74}, "density_g_per_cm3": 2.31, "r²SCAN_permittivity_at_Γ_as_a_median_of_three_cells": {"static": 4.0, "optical": 2.19}, "gap_at_Γ_eV": {"r²SCAN": 6.0, "r²SCAN+rVV10": 5.88, "PBEsol": 5.3, "HSE06": 7.1, "DD-PBE0": 10.04}}, "definitions": "A cell's barrier is the highest top on the lowest chain of hops found that takes the guest from its lowest site to a site at least 10 Å away, and counts from the lowest site. The search, in r²SCAN, pulled the guest from the low sites in many directions, ran elastic bands between some of them, converged the saddles that mattered, and relaxed to both sides of each. The other methods were run only at the first site and r²SCAN's one or two highest tops, so they can miss their own highest. It's that atom's own barrier, with no field and no other defect. The charge is the whole cell's, and the barrier has no correction for its images. The film's strain energy is that of its atoms as they stand, with the guest taken away, over the untouched film. Its lasting change compares the last site with the first, each emptied and relaxed. Two of the film's atoms count as bonded up to 0.33 Å over their covalent radii's sum, unless both are Si, Ge, B or P and they share two or more N, O or C neighbours. A bond is listed as broken or made only if their distance also changes by over 0.5 Å, and a metal's contacts with metals, Si or Ge aren't listed.", "this_charge's_mean_energy_over_the_stablest_at_mid-gap_eV": {"r²SCAN": 0.0, "HSE06": 0.45}, "mean_barrier_eV": {"r²SCAN": 1.58, "r²SCAN+rVV10": 1.57, "PBEsol": 1.55, "HSE06": 1.51, "DD-PBE0": 1.57}, "methods_spread_percent_of_r²SCAN's": 4, "methods_agree_on_the_cells'_order": false, "rates": {"about": "log₁₀ of the rate a second of such a move, from each method's mean barrier, with an assumed prefactor of 10¹³ a second, no field, and the film and the charge unchanged. An error of 0.2 eV is 1.5 powers of ten at 400 °C.", "100 °C": {"r²SCAN": -8.3, "r²SCAN+rVV10": -8.2, "PBEsol": -7.9, "HSE06": -7.4, "DD-PBE0": -8.2, "r²SCAN's_slowest_and_fastest_cells": [-8.7, -8.0]}, "400 °C": {"r²SCAN": 1.2, "r²SCAN+rVV10": 1.2, "PBEsol": 1.4, "HSE06": 1.7, "DD-PBE0": 1.2, "r²SCAN's_slowest_and_fastest_cells": [1.0, 1.4]}}, "by_cell": {"cell 1": {"search": "285 pulls and 10 bands met 125 sites and 20 converged saddles, in 9,481 force calls, of which the last 3,934 gained little or nothing.", "barrier_eV": {"r²SCAN": 1.55, "r²SCAN+rVV10": 1.59, "PBEsol": 1.47, "HSE06": 1.28, "DD-PBE0": 1.43}, "r²SCAN": {"lowest_site": {"film's_bonds_changed": {"broken": {"P–O": 1}}, "neighbours_Å": "O 2.01, P 2.17, O 2.26, O 2.41", "guest's_Bader_charge_e": 0.64, "cell's_moment_μB": 1.0, "guest's_Hirshfeld_moment_μB": 0.9, "highest_filled_level": {"over_the_film's_valence_edge_eV": 1.18, "share_on_the_guest": 0.64}, "lowest_empty_level": {"over_the_film's_valence_edge_eV": 2.65, "share_on_the_guest": 0.81}, "film's_strain_energy_eV": 5.44}, "highest_top": {"distance_from_the_lowest_site_Å": 10.0, "film's_bonds_changed_since_then": {"made": {"P–O": 1}}, "neighbours_Å": "O 2.16, O 2.25, Si 2.30, O 2.41, O 2.53", "guest's_Bader_charge_e": 0.02, "cell's_moment_μB": 1.0, "guest's_Hirshfeld_moment_μB": 0.88, "highest_filled_level": {"over_the_film's_valence_edge_eV": 3.54, "share_on_the_guest": 0.88}, "lowest_empty_level": {"over_the_film's_valence_edge_eV": 4.94, "share_on_the_guest": 0.71}, "film's_strain_energy_eV": 0.95, "atoms_within_3.6_Å_of_the_guest_xyz": "O -1.87 0.32 1.04; O 1.56 -0.12 -1.61; Si -2.23 -0.41 -0.41; O 1.89 1.40 0.50; O -1.47 -1.86 -0.88; Si 2.51 1.04 -0.96; Si -0.36 -2.97 -0.55; O 1.10 -2.63 -1.15; O -2.59 0.64 -1.61; Si 1.58 -1.60 -2.30; Si -2.26 0.89 2.49; O -0.35 -3.39 1.03; O -1.22 -1.78 2.83"}, "hops": [{"neighbours_at_the_top_Å": "O 2.11, P 2.21, O 2.56", "neighbours_there_Å": "O 1.98, O 1.99, Si 2.21", "guest_moves_Å": 4.8, "film's_largest_move_Å": 2.5, "lesser_sites_passed": 2}, {"neighbours_at_the_top_Å": "O 2.14, Si 2.28, O 2.36, O 2.47, O 2.53, O 2.57", "neighbours_there_Å": "O 2.13, O 2.16, Si 2.34, O 2.42", "guest_moves_Å": 2.2, "film's_largest_move_Å": 0.6}, {"top_is": "the highest point of a pull or a band, as no saddle converged", "neighbours_at_the_top_Å": "O 2.04, P 2.25, O 2.35, O 2.51", "neighbours_there_Å": "O 2.05, O 2.19, P 2.32, Si 3.07", "guest_moves_Å": 3.2, "film's_largest_move_Å": 0.5, "lesser_sites_passed": 1}, {"neighbours_at_the_top_Å": "O 2.13, O 2.14, Si 2.36", "neighbours_there_Å": "O 1.92, O 2.02, Si 2.22", "guest_moves_Å": 2.0, "film's_largest_move_Å": 1.3, "lesser_sites_passed": 1}, {"top_is": "the highest point of a pull or a band, as no saddle converged", "neighbours_at_the_top_Å": "O 2.06, O 2.16, Si 2.38", "neighbours_there_Å": "O 2.08, O 2.13, Si 2.25", "guest_moves_Å": 2.2, "film's_largest_move_Å": 1.3, "lesser_sites_passed": 1}, {"top_is": "a site with next to no barrier beside it", "neighbours_at_the_top_Å": "O 2.16, O 2.25, Si 2.30, O 2.41, O 2.53", "neighbours_there_Å": "O 2.29, O 2.31, Si 2.32", "guest_moves_Å": 6.3, "film's_largest_move_Å": 0.6, "lesser_sites_passed": 3}], "film's_bonds_changed_at_the_end": {"made": {"P–O": 1}}, "lasting_change_in_the_film_eV": 0.0}}, "cell 2": {"search": "13 paths that a learned potential proposed, 391 pulls (11 of them drawing together atoms of the film that had lost a bond) and 8 bands met 169 sites and 71 converged saddles, in 12,655 force calls, of which the last 3,850 gained little or nothing.", "barrier_eV": {"r²SCAN": 1.61, "r²SCAN+rVV10": 1.55, "PBEsol": 1.66, "HSE06": 1.61, "DD-PBE0": 1.56}, "r²SCAN": {"lowest_site": {"film's_bonds_changed": {"broken": {"Si–O": 2}, "made": {"Si–O": 1}}, "neighbours_Å": "O 1.96, O 2.08, Si 2.21", "guest's_Bader_charge_e": 0.01, "cell's_moment_μB": 1.0, "guest's_Hirshfeld_moment_μB": 0.89, "highest_filled_level": {"over_the_film's_valence_edge_eV": 2.13, "share_on_the_guest": 0.71}, "lowest_empty_level": {"over_the_film's_valence_edge_eV": 3.85, "share_on_the_guest": 0.8}, "film's_strain_energy_eV": 5.08, "atoms_within_3.6_Å_of_the_guest_xyz": "O 0.94 1.60 0.62; O -0.21 -2.07 0.17; Si -1.82 0.91 0.86; Si 1.22 1.50 2.19; O -1.72 2.55 0.92; P 0.27 -2.95 1.26; O -2.21 0.37 2.36; O -3.23 0.62 0.05; O 2.11 0.18 2.53; O -0.90 -0.28 -3.18; O 1.35 -2.35 2.16; O 1.50 0.68 -3.09; O -0.05 1.52 3.22"}, "highest_top": {"distance_from_the_lowest_site_Å": 5.0, "film's_bonds_changed_since_then": {"broken": {"Si–O": 1}, "made": {"Si–O": 2}}, "neighbours_Å": "O 2.22, O 2.29", "guest's_Bader_charge_e": 0.09, "cell's_moment_μB": 1.0, "guest's_Hirshfeld_moment_μB": 0.99, "highest_filled_level": {"over_the_film's_valence_edge_eV": 3.99, "share_on_the_guest": 0.85}, "lowest_empty_level": {"over_the_film's_valence_edge_eV": 4.9, "share_on_the_guest": 0.87}, "film's_strain_energy_eV": 0.33}, "hops": [{"top_eV": 1.44, "neighbours_at_the_top_Å": "O 2.03, O 2.14, O 2.42", "next_site_eV": 1.16, "neighbours_there_Å": "O 2.03, O 2.27, Si 2.27, O 2.29", "guest_moves_Å": 1.4, "film's_largest_move_Å": 1.1}, {"top_eV": 1.45, "neighbours_at_the_top_Å": "O 2.11, P 2.31", "next_site_eV": 0.68, "neighbours_there_Å": "O 2.06, O 2.10, Si 2.19", "guest_moves_Å": 3.5, "film's_largest_move_Å": 1.0, "lesser_sites_passed": 3}, {"top_eV": 1.61, "neighbours_at_the_top_Å": "O 2.22, O 2.29", "next_site_eV": 1.26, "neighbours_there_Å": "O 2.15, O 2.24, O 2.62", "guest_moves_Å": 3.9, "film's_largest_move_Å": 1.7, "lesser_sites_passed": 3}, {"top_eV": 1.6, "neighbours_at_the_top_Å": "O 2.25, O 2.26", "next_site_eV": 1.11, "neighbours_there_Å": "O 2.17, O 2.25, Si 2.33, O 2.59", "guest_moves_Å": 4.1, "film's_largest_move_Å": 0.4, "lesser_sites_passed": 4}, {"top_eV": 1.53, "neighbours_at_the_top_Å": "O 2.18, O 2.31, O 2.62", "next_site_eV": 1.2, "neighbours_there_Å": "O 2.12, Si 2.33, O 2.40, O 2.44", "guest_moves_Å": 1.8, "film's_largest_move_Å": 0.7, "lesser_sites_passed": 1}, {"top_eV": 1.56, "neighbours_at_the_top_Å": "O 2.15, Si 2.44", "next_site_eV": 1.39, "neighbours_there_Å": "O 2.25, O 2.34, Si 2.40", "guest_moves_Å": 3.6, "film's_largest_move_Å": 0.7, "lesser_sites_passed": 5}], "film's_bonds_changed_at_the_end": {"broken": {"Si–O": 1}, "made": {"Si–O": 2}}, "lasting_change_in_the_film_eV": -0.06}}, "cell 3": {"search": "427 pulls and 17 bands met 142 sites and 68 converged saddles, in 14,216 force calls, of which the last 3,715 gained little or nothing.", "barrier_eV": {"r²SCAN": 1.59, "r²SCAN+rVV10": 1.57, "PBEsol": 1.5, "HSE06": 1.64, "DD-PBE0": 1.71}, "r²SCAN": {"lowest_site": {"film's_bonds_changed": {"broken": {"Si–O": 1}}, "neighbours_Å": "O 2.02, O 2.08, Si 2.19", "guest's_Bader_charge_e": 0.1, "cell's_moment_μB": 1.0, "guest's_Hirshfeld_moment_μB": 0.92, "highest_filled_level": {"over_the_film's_valence_edge_eV": 2.29, "share_on_the_guest": 0.72}, "lowest_empty_level": {"over_the_film's_valence_edge_eV": 3.69, "share_on_the_guest": 0.82}, "film's_strain_energy_eV": 4.52, "atoms_within_3.6_Å_of_the_guest_xyz": "O 1.06 1.71 0.19; O -1.08 -1.77 -0.24; Si 0.81 -0.64 -1.94; O -1.17 1.07 2.27; O -2.10 0.78 -1.83; O 3.01 0.16 0.00; P 2.56 1.65 0.41; O 1.65 -2.02 -1.70; O -0.46 -1.01 -2.95; O -2.03 2.45 0.14; O 1.71 0.38 -2.84; Si -2.42 1.87 1.60; Si -1.94 -0.40 -2.92; Si -2.16 2.37 -1.48; P -1.62 -3.13 -0.37"}, "highest_top": {"distance_from_the_lowest_site_Å": 2.9, "film's_bonds_changed_since_then": {"made": {"Si–O": 1}}, "neighbours_Å": "O 2.12, O 2.30, O 2.52", "guest's_Bader_charge_e": 0.16, "cell's_moment_μB": 1.0, "guest's_Hirshfeld_moment_μB": 0.97, "highest_filled_level": {"over_the_film's_valence_edge_eV": 3.79, "share_on_the_guest": 0.84}, "lowest_empty_level": {"over_the_film's_valence_edge_eV": 5.23, "share_on_the_guest": 0.74}, "film's_strain_energy_eV": 0.93}, "hops": [{"top_eV": 1.59, "neighbours_at_the_top_Å": "O 2.12, O 2.30, O 2.52", "neighbours_there_Å": "O 2.17, Si 2.23, O 2.27", "guest_moves_Å": 3.8, "film's_largest_move_Å": 1.3, "lesser_sites_passed": 5}, {"top_eV": 1.5, "neighbours_at_the_top_Å": "O 2.21, O 2.33, Si 2.42", "next_site_eV": 1.14, "neighbours_there_Å": "O 2.25, O 2.34, P 2.36, O 2.48, O 2.52", "guest_moves_Å": 3.6, "film's_largest_move_Å": 0.8, "lesser_sites_passed": 1}, {"top_eV": 1.58, "neighbours_at_the_top_Å": "O 2.08, P 2.27, O 2.33", "next_site_eV": 1.2, "neighbours_there_Å": "O 2.11, O 2.19, Si 2.23", "guest_moves_Å": 2.6, "film's_largest_move_Å": 0.9, "lesser_sites_passed": 1}, {"top_eV": 1.56, "neighbours_at_the_top_Å": "O 2.14, O 2.19, Si 2.39, O 2.52", "next_site_eV": 1.11, "neighbours_there_Å": "O 2.06, O 2.19, Si 2.41, O 2.41", "guest_moves_Å": 2.2, "film's_largest_move_Å": 0.8, "lesser_sites_passed": 2}, {"top_eV": 1.57, "neighbours_at_the_top_Å": "O 2.15, Si 2.34, O 2.41", "next_site_eV": 1.15, "neighbours_there_Å": "O 2.13, Si 2.27, O 2.44, O 2.55, O 2.67", "guest_moves_Å": 2.6, "film's_largest_move_Å": 0.4, "lesser_sites_passed": 4}, {"top_eV": 1.54, "neighbours_at_the_top_Å": "O 2.06, O 2.25, O 2.64", "next_site_eV": 1.15, "neighbours_there_Å": "O 1.99, Si 2.27, O 2.44, O 2.52", "guest_moves_Å": 1.8, "film's_largest_move_Å": 1.3, "lesser_sites_passed": 1}], "film's_bonds_changed_at_the_end": {"broken": {"Si–O": 1}, "made": {"Si–O": 1}}, "lasting_change_in_the_film_eV": 0.0}}}, "run_times": ["further relaxations at one charge, in r²SCAN at the searches' cutoff, in our DFT code, 3 runs (111 atoms): 142 to 190 s each on one H100.", "a stretch of the search for hops, in r²SCAN at the searches' cutoff, in our DFT code, 4 runs (111 atoms): 1,118 to 4,196 s each on one H100.", "bands that could complete a lower chain, in r²SCAN at the searches' cutoff, in our DFT code (111 atoms): 58 s on one H100.", "single points in r²SCAN, with the search for lower states, in our DFT code, 10 runs (110 to 111 atoms): 105 to 1,177 s each on 8 vCPUs (AMD EPYC 9755, Intel Xeon).", "single points in r²SCAN, then r²SCAN+rVV10, then PBEsol, with the search for lower states, in our DFT code, 9 runs (111 atoms): 189 to 371 s each on 8 vCPUs (AMD EPYC 9755, Intel Xeon).", "single points in HSE06, then DD-PBE0, with the search for lower states, in our DFT code, 9 runs (111 atoms): 32 to 60 s each on one H100.", "relaxations of the film with the guest taken out, in r²SCAN at the searches' cutoff, in our DFT code, 3 runs (110 atoms): 149 to 193 s each on 4 vCPUs (AMD EPYC 9755, Intel Xeon).", "searches for saddles and their ends with a learned potential, and not DFT, 2 runs (111 atoms): 385 to 397 s each on one shared H100.", "saddles from proposed paths, in r²SCAN at the searches' cutoff, in our DFT code (111 atoms): 440 s on one H100."]}